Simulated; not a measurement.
{"material": "amorphous SiO₂/largely crystalline HfO₂ with an oxide layer of 75% Al and 25% Ba", "family": "dipole layers between amorphous silica and largely crystalline hafnia", "design": {"dopant": "Ba", "codopant": "Al", "share": 75}, "added_cations_1e14_per_cm2": {"Al": 5.44, "Ba": 1.81}, "method": "Learned potentials made this structure. NEP89 quenched the two films, and PET-MAD relaxed them, and then, with every mass set to 25 u, melted the middle of the stack at 5000 K, held it at 3200 K for 4.5 ps, cooled it to 1400 K in 9 ps and then to 100 K, and relaxed it. r²SCAN at 500 eV (PAW, Γ point, dipole correction) then relaxed it for up to 12 steps, towards 0.12 eV/Å. Atoms tagged 0 stayed where the potentials put them, and those tagged 2 moved as one body. The undoped stacks' and crystalline oxides' values were calculated beforehand in the DFT code, with the same PAW files. A threshold shift is the vacuum step of a blank, which is the same stack with a layer of HfO₂, less this stack's.", "check_against_measurements": "This method missed its check: for six elements, differences between mean shifts were 0.32 V off, where 0.25 was allowed and predicting no change gives 0.44. That supports a large change's direction, and not its size. The other quantities are unchecked. Measured with Al alone, in other stacks: +40 mV for each 10¹⁴/cm² (Suarez-Segovia et al., IEEE Electron Device Letters), and +0.12 V for 0.56 nm of its oxide (Zheng et al., IEEE Transactions on Electron Devices, 2022). No measured shift was compared for Ba.", "limits": "There is no silicon channel, gate metal or fixed charge, and the layer was put at the interface by hand. The potentials have no explicit long-range electrostatics. PET-MAD's energies favour large dipoles more than r²SCAN's do, so it probably exaggerates differences between layers. The slab's free faces can set its gap. The melt's height is fixed by an assumed volume for each oxide, which the added thickness mostly repeats.", "note": "This is one small glass. Its step scatters from glass to glass by 0.6 to 1.2 V, depending on the layer, so only the mean of many is a prediction. A state's shares are as the DFT code divides it among the atoms, and another division would give other shares.", "zero_of_the_shifts": "The blank only adds HfO₂ to HfO₂, which should shift nothing, yet its vacuum step lies 0.26 ± 0.05 V from that of the stack with no layer, for an unknown cause. So the zero of these shifts is unsure by about that much, and those from the blank were mostly more negative than the measured ones.", "threshold_shift_of_all_cells_V": {"mean": -0.43, "standard_error": 0.08, "cells": 127, "mean_from_the_stack_with_no_layer": -0.165}, "r2SCAN": {"vacuum_step_hafnia_less_silica_eV": -0.52, "slab_gap_eV": 4.214, "highest_filled_state_shares": {"O": 0.95, "Si": 0.0, "Hf": 0.04, "Al": 0.01, "Ba": 0.0}, "lowest_empty_state_shares": {"O": 0.61, "Si": 0.33, "Hf": 0.02, "Al": 0.02, "Ba": 0.01}, "threshold_shift_V": -0.746, "largest_force_left_eV_per_angstrom": 0.12, "dopants": {"Al": {"effective_coordination_number": 3.8, "oxygen_bond_angstrom": 1.76, "share_of_its_oxygens_on_Si": 0.35, "share_of_its_oxygens_on_Hf": 0.53}, "Ba": {"effective_coordination_number": 6.61, "oxygen_bond_angstrom": 2.786, "share_of_its_oxygens_on_Si": 0.43, "share_of_its_oxygens_on_Hf": 0.5}}, "Si_O_Si_bridges": 45, "oxygens_on_one_Si": 6, "O_O_bonds": 0}, "structure_from_the_learned_potentials": {"cell_angstrom": [10.5, 10.5, 29.0], "elements": "O O Si O O O O O O Si Si O Si Si Si O O O Si O O O Si O O O Si Si O O Si O O O Si O Si O O Si O O O O O Si O Si O Si Si O O Si Si Si O O O O O Si O O O O Si Si O O O O Hf O O Hf Hf O O Hf O O O Hf O O O O O O O O O Hf O O O Hf Hf O O Hf O Hf O O Hf O Hf O Hf O O O Hf O Hf Hf O O O O O Hf Hf O Hf Hf Hf Hf O O O O O O Hf O O O O Hf O O Al Al O O O O O Ba Al O O O Al O O Al O Ba Al", "tags": "0111101110000010111110111110000101101110001000100110001101101110110101012112212111112221121122221122211112222121211112222211211211111122112222221111111111111111111", "positions_angstrom": [[4.499, 5.243, 8.175], [2.231, 2.644, 9.542], [6.666, 7.998, 13.32], [3.598, 10.237, 12.408], [7.016, 9.809, 10.586], [5.368, 9.921, 8.005], [7.87, 8.954, 12.797], [9.636, 9.459, 10.817], [1.559, 8.854, 11.788], [0.792, 3.009, 8.825], [7.914, 2.068, 6.551], [8.447, 5.785, 8.684], [2.76, 0.124, 5.811], [0.438, 2.083, 6.04], [7.617, 6.002, 10.083], [2.792, 8.955, 5.397], [5.527, 7.867, 12.146], [1.404, 0.509, 10.9], [2.647, 9.928, 11.134], [8.155, 1.434, 11.565], [5.825, 0.983, 12.545], [0.823, 3.657, 5.656], [8.187, 8.878, 11.187], [5.954, 1.419, 9.942], [8.405, 1.646, 14.277], [7.542, 4.906, 11.316], [2.954, 3.235, 10.86], [3.788, 9.513, 8.198], [1.086, 4.467, 8.107], [6.609, 2.054, 5.546], [2.963, 7.455, 6.228], [8.183, 7.383, 10.656], [4.731, 3.863, 5.921], [7.144, 4.007, 13.848], [4.596, 5.505, 9.747], [4.02, 1.155, 5.392], [4.343, 6.747, 12.239], [10.217, 0.319, 12.946], [5.852, 8.385, 14.614], [8.201, 5.135, 7.227], [9.337, 1.757, 5.798], [6.716, 5.608, 6.658], [3.531, 2.226, 11.97], [8.079, 3.522, 7.255], [2.84, 0.066, 7.43], [6.01, 0.874, 8.42], [6.061, 6.169, 9.774], [5.057, 2.26, 6.078], [9.622, 5.495, 6.457], [0.144, 3.942, 11.533], [6.87, 5.135, 12.793], [3.342, 8.028, 7.705], [1.396, 0.926, 5.35], [5.08, 5.308, 6.646], [6.714, 0.79, 11.211], [9.11, 1.561, 12.854], [7.493, 1.018, 7.742], [4.259, 4.078, 10.415], [5.225, 5.408, 12.734], [1.676, 6.366, 6.245], [3.742, 6.522, 10.738], [4.248, 1.146, 12.919], [10.246, 3.325, 10.043], [4.261, 6.503, 5.847], [3.468, 9.598, 9.803], [2.075, 10.21, 20.092], [0.707, 5.04, 6.594], [0.358, 10.0, 11.689], [0.707, 1.94, 7.622], [3.285, 7.014, 13.429], [5.08, 1.998, 7.691], [10.093, 2.854, 12.631], [9.14, 4.655, 22.111], [3.618, 9.794, 18.17], [5.97, 2.911, 16.054], [3.889, 2.069, 23.216], [7.389, 2.07, 23.218], [7.425, 2.423, 18.136], [5.638, 6.018, 23.591], [2.052, 8.626, 17.474], [2.34, 7.341, 19.046], [5.516, 7.412, 19.489], [9.147, 7.44, 19.834], [9.154, 8.878, 18.405], [0.385, 8.792, 21.835], [9.141, 3.213, 23.64], [3.888, 8.791, 21.832], [2.194, 4.083, 16.179], [8.937, 3.36, 16.226], [3.892, 6.07, 21.632], [0.445, 5.022, 17.834], [0.501, 2.454, 17.894], [7.383, 8.79, 21.833], [9.133, 9.904, 22.118], [7.386, 6.071, 21.632], [9.134, 0.77, 23.59], [2.1, 4.918, 19.911], [0.37, 6.32, 19.442], [5.636, 9.908, 22.121], [7.393, 3.541, 21.824], [2.138, 3.211, 23.634], [0.514, 0.974, 19.459], [5.537, 2.105, 19.718], [5.736, 3.514, 18.327], [9.214, 4.938, 19.856], [0.389, 6.072, 21.631], [5.641, 4.658, 22.109], [5.637, 0.773, 23.597], [0.385, 7.314, 23.221], [9.26, 2.107, 19.701], [3.887, 7.316, 23.221], [7.545, 10.203, 18.034], [9.133, 8.459, 23.645], [5.676, 4.878, 19.999], [9.137, 3.556, 18.204], [9.231, 10.132, 19.987], [7.37, 6.301, 19.446], [0.387, 2.068, 23.214], [2.136, 6.016, 23.587], [3.891, 3.54, 21.822], [2.137, 0.769, 23.588], [0.385, 0.821, 21.631], [7.302, 4.911, 18.01], [7.445, 1.03, 19.55], [7.383, 7.315, 23.222], [2.765, 9.184, 15.333], [2.223, 3.616, 18.202], [2.136, 9.903, 22.116], [5.777, 9.009, 18.12], [3.938, 6.189, 19.56], [7.473, 7.74, 17.943], [0.505, 10.094, 17.857], [2.276, 2.163, 19.628], [1.979, 6.919, 16.004], [3.894, 0.821, 21.633], [2.136, 8.458, 23.643], [3.811, 0.812, 19.493], [5.338, 10.416, 16.364], [7.384, 0.821, 21.634], [0.389, 3.541, 21.82], [5.634, 8.462, 23.65], [2.14, 4.655, 22.109], [9.137, 6.018, 23.589], [5.639, 3.215, 23.636], [1.019, 5.438, 16.156], [4.795, 1.565, 16.08], [10.108, 5.397, 11.95], [1.773, 4.053, 11.636], [0.164, 7.63, 17.818], [0.395, 7.712, 13.8], [7.466, 6.541, 13.453], [4.513, 5.528, 15.531], [4.546, 9.053, 15.577], [4.029, 4.831, 18.048], [4.018, 1.463, 14.476], [3.946, 2.167, 17.598], [7.591, 2.967, 15.19], [5.662, 10.112, 19.901], [0.014, 5.139, 14.793], [10.225, 6.185, 13.484], [4.586, 7.828, 16.878], [0.593, 2.213, 15.248], [2.01, 7.823, 14.407]]}, "structure_after_r2SCAN": {"cell_angstrom": [10.5, 10.5, 29.0], "elements": "O O Si O O O O O O Si Si O Si Si Si O O O Si O O O Si O O O Si Si O O Si O O O Si O Si O O Si O O O O O Si O Si O Si Si O O Si Si Si O O O O O Si O O O O Si Si O O O O Hf O O Hf Hf O O Hf O O O Hf O O O O O O O O O Hf O O O Hf Hf O O Hf O Hf O O Hf O Hf O Hf O O O Hf O Hf Hf O O O O O Hf Hf O Hf Hf Hf Hf O O O O O O Hf O O O O Hf O O Al Al O O O O O Ba Al O O O Al O O Al O Ba Al", "tags": "0111101110000010111110111110000101101110001000100110001101101110110101012112212111112221121122221122211112222121211112222211211211111122112222221111111111111111111", "positions_angstrom": [[4.499, 5.243, 8.175], [2.228, 2.573, 9.517], [6.909, 7.834, 13.24], [3.62, 10.02, 12.44], [7.1, 9.681, 10.459], [5.368, 9.921, 8.005], [8.04, 8.861, 12.682], [9.708, 9.358, 10.62], [1.575, 8.662, 11.64], [0.792, 3.009, 8.825], [7.914, 2.068, 6.551], [8.447, 5.785, 8.684], [2.76, 0.124, 5.811], [0.438, 2.083, 6.04], [7.712, 5.841, 10.125], [2.792, 8.955, 5.397], [5.749, 7.667, 12.085], [1.507, 0.389, 10.885], [2.702, 9.76, 11.135], [8.238, 1.291, 11.486], [5.924, 0.705, 12.484], [0.823, 3.657, 5.656], [8.28, 8.765, 11.069], [5.998, 1.354, 9.953], [8.47, 1.364, 14.187], [7.79, 4.72, 11.324], [3.013, 3.032, 10.854], [3.788, 9.513, 8.198], [1.086, 4.467, 8.107], [6.609, 2.054, 5.546], [2.963, 7.455, 6.228], [8.249, 7.241, 10.662], [4.731, 3.863, 5.921], [7.418, 3.886, 13.934], [4.654, 5.329, 9.762], [4.02, 1.155, 5.392], [4.594, 6.533, 12.249], [10.28, 0.1, 12.831], [6.124, 8.204, 14.533], [8.201, 5.135, 7.227], [9.337, 1.757, 5.798], [6.716, 5.608, 6.658], [3.655, 1.994, 11.92], [8.079, 3.522, 7.255], [2.84, 0.066, 7.43], [6.01, 0.874, 8.42], [6.152, 5.872, 9.843], [5.057, 2.26, 6.078], [9.622, 5.495, 6.457], [0.237, 3.794, 11.588], [7.153, 4.971, 12.817], [3.342, 8.028, 7.705], [1.396, 0.926, 5.35], [5.08, 5.308, 6.646], [6.805, 0.633, 11.142], [9.194, 1.355, 12.785], [7.493, 1.018, 7.742], [4.295, 3.886, 10.37], [5.504, 5.197, 12.699], [1.676, 6.366, 6.245], [3.871, 6.34, 10.796], [4.365, 0.906, 12.884], [10.285, 3.3, 10.069], [4.261, 6.503, 5.847], [3.554, 9.535, 9.806], [2.514, 9.585, 19.984], [0.707, 5.04, 6.594], [0.42, 9.842, 11.544], [0.707, 1.94, 7.622], [3.577, 6.762, 13.466], [5.08, 1.998, 7.691], [10.166, 2.659, 12.618], [9.614, 4.035, 22.038], [4.134, 9.212, 18.149], [6.301, 2.551, 16.036], [4.363, 1.448, 23.143], [7.863, 1.449, 23.145], [7.869, 1.848, 18.046], [6.112, 5.397, 23.518], [2.468, 8.14, 17.56], [2.8, 6.761, 19.054], [5.979, 6.817, 19.416], [9.605, 6.852, 19.798], [9.603, 8.286, 18.354], [0.859, 8.171, 21.762], [9.616, 2.593, 23.567], [4.362, 8.171, 21.759], [2.585, 3.591, 16.107], [9.342, 2.926, 16.142], [4.367, 5.449, 21.56], [0.877, 4.468, 17.794], [0.936, 1.886, 17.792], [7.857, 8.169, 21.76], [9.607, 9.283, 22.045], [7.861, 5.451, 21.56], [9.608, 0.149, 23.518], [2.573, 4.309, 19.841], [0.834, 5.737, 19.411], [6.11, 9.287, 22.048], [7.867, 2.92, 21.752], [2.612, 2.59, 23.561], [0.95, 0.408, 19.396], [5.982, 1.51, 19.616], [6.193, 2.971, 18.266], [9.671, 4.338, 19.799], [0.863, 5.451, 21.558], [6.115, 4.037, 22.036], [6.112, 0.152, 23.524], [0.86, 6.694, 23.148], [9.702, 1.528, 19.624], [4.361, 6.695, 23.148], [7.993, 9.613, 17.955], [9.607, 7.839, 23.572], [6.138, 4.286, 19.934], [9.583, 2.989, 18.141], [9.675, 9.546, 19.923], [7.845, 5.712, 19.402], [0.861, 1.447, 23.142], [2.611, 5.395, 23.514], [4.365, 2.919, 21.75], [2.611, 0.148, 23.515], [0.859, 0.2, 21.558], [7.771, 4.341, 17.962], [7.888, 0.444, 19.466], [7.858, 6.694, 23.149], [3.108, 8.801, 15.484], [2.667, 3.038, 18.125], [2.611, 9.282, 22.043], [6.26, 8.403, 18.092], [4.391, 5.6, 19.506], [7.949, 7.135, 17.895], [0.914, 9.54, 17.81], [2.7, 1.571, 19.567], [2.429, 6.442, 16.044], [4.369, 0.2, 21.561], [2.611, 7.838, 23.571], [4.268, 0.252, 19.435], [5.706, 10.085, 16.327], [7.858, 0.2, 21.561], [0.863, 2.92, 21.748], [6.108, 7.842, 23.577], [2.615, 4.034, 22.036], [9.611, 5.397, 23.516], [6.114, 2.595, 23.563], [1.442, 4.971, 16.156], [5.13, 1.186, 16.008], [10.283, 5.26, 12.045], [1.869, 3.811, 11.714], [0.631, 7.058, 17.815], [0.749, 7.467, 13.964], [7.729, 6.404, 13.398], [4.852, 5.047, 15.46], [4.894, 8.706, 15.639], [4.485, 4.295, 17.968], [4.234, 1.222, 14.454], [4.309, 1.672, 17.554], [7.901, 2.708, 15.18], [6.144, 9.52, 19.852], [0.43, 4.797, 14.78], [10.594, 5.953, 13.588], [5.099, 7.342, 16.772], [0.933, 1.8, 15.111], [2.368, 7.469, 14.548]]}, "run_times": ["melt and quench of 2 cells with the learned potential PET-MAD, 64 runs (163 atoms): 2,420 to 5,878 s each on 4 vCPUs (AMD EPYC, Intel Xeon).", "r²SCAN relaxation, 127 runs (163 atoms): 106 to 1,000 s each on 16 vCPUs (AMD EPYC, Intel Xeon).", "HSE06 single point, 4 runs (163 atoms): 404 to 1,352 s each on 16 vCPUs (AMD EPYC, Intel Xeon)."]}